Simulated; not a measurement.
{"what": "Modifying a surface, as before an etch: added HF, on a rearranged form of amorphous SiO₂ with free OH", "coverage": "1 HF molecule in the cell, which is 0.7 per nm²", "series": "The coverage changes, through 1, 2, 4, 6 and 8 in the cell.", "method": "Plane-wave PAW DFT in our DFT code, with a smooth cutoff centred on 570 eV, a Γ-centred 2×2 mesh, a dipole correction, and Gaussian smearing of 0.02 eV, extrapolated to zero. Slabs and gases were relaxed in r²SCAN+rVV10. RPBE, rev-vdW-DF2 and HSE06 are single points on the r²SCAN+rVV10 structures and lattice, and of those only rev-vdW-DF2 has dispersion. The cell keeps the untreated lattice, so a modified layer can be strained. Energies have no zero-point, thermal or spin–orbit terms, and none is a barrier. Each slab's energy had a search for lower electronic states, spin-polarised ones included (a lighter one in HSE06). Each gas is the lowest of a few shapes, in each functional's own lowest spin, which needn't be the measured ground state.", "starting_surface": "H₈O₅₈Si₂₉, over 145.1 Å². The slab was cut from a glass that the learned potential PET-MAD-S 1.6 quenched from the melt, and that r²SCAN+rVV10 relaxed to zero stress. Its lower part is held, and the cut bonds there are capped with H or OH. That potential chose which silanols to condense, and annealed the top, and r²SCAN+rVV10 then chose among several forms. This is one patch of 1.5 nm² of one glass, whose sites differ from each other and from other patches'. It has strained small rings, and hollows about 5 Å deep. Its two silanols are a vicinal pair, with no hydrogen bond. One top Si is strongly flattened, and may be unusually reactive. All that, and any count in its name, describes the surface as it was first made. A further search with nothing added, on learned potentials and then in DFT, found a rearranged form, which is the start here. Its energy against the first, in eV a cell, is -2.41 in r²SCAN+rVV10, -2.19 in RPBE and -2.13 in rev-vdW-DF2. Back bonds broken: 4 Si–O. New ones: 4 Si–O. Pairs of tetrahedra that share an edge, which may be unusually reactive: 1, against 0 at first. Atoms other than H, N, O, S and halogens that lie over 1.2 Å from the first places that they best match: 4 Si (up to 2.7 Å; 1 lifted, by up to 1.6). Its top, from which heights count, lies 1.7 Å above the first form's. A real surface needn't have this form.", "search": "Basin hopping with short anneals, on the learned potentials PET-MAD-XS and PET-MAD-S (1.6), which have no spin, tried 3,280 structures, with the added atoms on the surface, in its bonds and beneath it. The lowest from a search that began on the surface as it was first made was a start and a candidate too. The lowest structures at a neighbouring coverage (after a further search) and with other added elements were also tried here, first on a learned potential. The structure shown was missed by this coverage's own search, and found by a further search from a neighbouring coverage's lowest. The surface's own atoms could move, but none was added or lost. A structure didn't count if a molecule had come off (but for a hydride that hydrogen bonds hold), if two like added atoms had bonded, if one lay among the held atoms, or if it stood over 6 Å above the starting top. DFT calculated 15 of them and relaxed 13, with PET-MAD-S choosing the optimiser's steps. The lowest in this cell needn't be the real surface's form, nor one that it can reach.", "known_errors": "This surface's values haven't been checked against measurements. On elemental metals, r²SCAN+rVV10 overbound 14 measured adatoms by a mean 12% of their bonds (0.41 eV), and RPBE erred by 5%. Against nine measured enthalpies of reactions among main-group gases, the bare electronic energies were off by a mean 2% (0.16 eV) in r²SCAN+rVV10, 8% in RPBE, 5% in rev-vdW-DF2 and 2% in HSE06. Against four of tungsten's fluorides, which also lack spin–orbit coupling, r²SCAN+rVV10 overbound by a mean 7% (0.9 eV). Removal energies haven't been checked against measurements, and aren't etch rates. They can jump by several eV between coverages, with how well the hole heals. Of about 1,600 whose remaining atoms another calculation also reached, a fifth were over 10% lower with the rest in its lowest known form. RPBE's removal energies can be far below the others'. In one test each on Si, TiN and HfO₂, relaxing the slabs in RPBE at its own volume raised them by 1, 5 and 19% (up to 0.65 eV), which closed under a fifth of that difference. A second search, twice as hard and from another seed, ended over 0.05 eV a cell above or below the first in 3 of 78 plain overlayers, and in 33 of 76 rebuilt layers. Those 33 differed by a median 3% of the mean reaction energy (0.04 eV), and four by over 10%. On the same structures and one k-point, VASP differed from our DFT code by a mean 0.7% in both 173 reaction energies (0.01 eV) and 100 removal energies (0.03 eV). Lower structures can still have been missed. A rebuilt layer's shift of levels depends on the structure that its search ended in, which all the methods share. In 76 such layers a second search moved it by a mean 22% (0.24 eV) in r²SCAN+rVV10, and by up to 2 eV, with a change of sign. It moved 78 plain overlayers' shifts by a mean 4%, and seven of those by 0.05 to 0.5 eV.", "lowest_structure_in_r²SCAN+rVV10": "Back bonds broken in the cell: 6. Added atoms that lie beneath a neighbour, other than H on N, O or a halogen: 0. Atoms other than H, N, O, S and halogens that lie over 1.2 Å from the starting places that they best match: 6 Si (up to 1.9 Å). Still whole: 0 of the 1 HF. New bonds among the surface's own atoms: 5 Si–O.", "reaction_energies_eV (negative is downhill)": [{"reaction": "HF(g) → HF(surface, split or whole)", "mean_from_the_starting_surface": {"r²SCAN+rVV10": -2.64, "RPBE": -2.15, "rev-vdW-DF2": -2.37, "HSE06": -2.54}, "methods_on_its_sign": "they agree"}], "taking_off_an_atom": {"about": "The energy to take one atom of the surface into the gas, alone or with ligands from within 5 Å. PET-MAD-S ranked up to 12 unlike atoms that have enough within that reach, mostly with only their own and the nearest others, and DFT relaxed what the easiest of those left behind. That had no further search, so each value is an upper bound on its reaction's energy in this cell. A lone atom was taken from a modified site. Bonds and moves are net changes, since a like atom can drop into the hole. Only these products were tried.", "from_this_surface": [{"leaves_as": "H₂O(g)", "its_unpaired_electrons_in_r²SCAN+rVV10": 0, "energy_eV": {"r²SCAN+rVV10": 4.98, "RPBE": 4.39, "rev-vdW-DF2": 4.61, "HSE06": 4.88}, "methods_on_the_sign": "they agree", "bonds_cut": {"Si–O": 1, "O–H": 1}, "net_bonds_gained_by_the_rest": {"Si–O": 1}, "its_ligands": "It had 1 of its 2 ligands, and took 1 from other atoms.", "atoms_tried": 8, "largest_move_of_the_rest_Å": 1.37, "with_the_rest_in_its_lowest_known_form": {"about": "Another calculation reached a lower structure of the remaining atoms, by taking H₂O off the surface with added HF (1 in the cell), in another structure of that surface. Getting there from this one may take several hops, which weren't calculated.", "energy_eV": {"r²SCAN+rVV10": 2.3, "RPBE": 1.81, "rev-vdW-DF2": 2.07, "HSE06": 2.21}}}]}, "the_modified_layer": {"about": "All in r²SCAN+rVV10, as means over each group. For the surface's own atoms, two numbers are the values before and after the modification. Bonds are judged by distance. A back bond joins two of the starting surface's atoms, other than H and terminal groups, and counts as broken once it's 25% longer or another atom has gone into it. ICOHP (more negative for a stronger covalent bond, and not a bond energy) and the bond order ICOBI come from our DFT code's own, still provisional projection, and compare only between bonds of the same elements. Bader's charges are left out where their basins are in doubt. Löwdin's depend on the projection, and show only trends.", "added_atoms": [{"atoms": "1 F, bonded to 1 Si", "height_over_those_Å": 1.39, "Bader_charge_e": -0.86, "Löwdin_charge_e": -0.47, "F–Si": {"length_Å": 1.568, "ICOHP_eV": -9.18, "ICOBI": 0.69}}, {"atoms": "1 H, bonded to 1 O", "height_over_those_Å": -0.08, "Bader_charge_e": 0.65, "Löwdin_charge_e": 0.43, "H–O": {"length_Å": 0.964, "ICOHP_eV": -9.37, "ICOBI": 0.76}}], "lowest_and_highest_added_atom_over_the_starting_top_Å": [-2.51, -0.84], "mean_distance_to_the_nearest_like_added_atom_Å": {"F": 12.04, "H": 12.04}, "the_surface's_atoms": [{"atoms": "1 O, bonded to 1 H of the added atoms", "rise_Å": 0.04, "Bader_charge_e": [-1.66, -1.48], "change_of_Löwdin_charge_e": 0.06, "back_bonds_an_atom": {"before": 2.0, "kept": 0.0, "broken": 2.0, "new": {"Si": 1.0}}}, {"atoms": "1 Si, bonded to 1 F of the added atoms", "rise_Å": 1.17, "Bader_charge_e": [3.35, 3.36], "change_of_Löwdin_charge_e": 0.1, "back_bonds_an_atom": {"before": 4.0, "kept": 3.0, "broken": 1.0}, "kept_back_bonds": {"to": "O", "length_Å": [1.624, 1.616], "ICOHP_eV": [-9.02, -8.97], "ICOBI": [0.774, 0.762]}}], "broken_back_bonds_in_the_cell": 6}, "levels_eV": {"about": "The edges are the highest filled and lowest empty levels on the mesh, from the vacuum over the top face. The whole slab's are often states of its untreated back, so the upper half's take only levels with a third or more of their weight above about the starting slab's middle, and can jump by 1 eV or more as a level crosses that share. They are a thin slab's, which may be surface states, and aren't the bulk's ionisation energy or electron affinity.", "edges": {"r²SCAN+rVV10": {"before": {"whole_slab": [-8.29, -1.95], "upper_half": [-8.29, -1.95]}, "after": {"whole_slab": [-8.51, -2.06], "upper_half": [-8.51, -2.06]}}, "HSE06": {"before": {"whole_slab": [-9.2, -1.76], "upper_half": [-9.2, -1.76]}, "after": {"whole_slab": [-9.42, -1.87], "upper_half": [-9.42, -1.87]}}}, "rise_of_the_vacuum_level_over_the_held_atoms'_potential": {"r²SCAN+rVV10": 0.08, "RPBE": 0.08, "rev-vdW-DF2": 0.08, "HSE06": 0.09}}, "other_structures": {"others_that_r²SCAN+rVV10_relaxed_to_within_0.01_to_0.2_eV_a_cell": 3, "some_with_other_sites_or_bonds (which needn't be the next lowest)": [{"r²SCAN+rVV10_energy_above_this_one_eV_a_cell": 0.29, "added_atoms": "1 F bonded to 1 Si; 1 H bonded to 1 O. Broken bonds of the surface's own: 1."}, {"r²SCAN+rVV10_energy_above_this_one_eV_a_cell": 1.76, "added_atoms": "1 F bonded to 1 Si; 1 H bonded to 1 O. Broken bonds of the surface's own: 0."}]}, "structure": {"about": "Relaxed in r²SCAN+rVV10, in Cartesian Å, and without its 57 deepest atoms.", "cell": [[12.048, 0.0, 0.0], [-0.184, 12.041, 0.0], [0.0, 0.0, 30.0]], "added": ["F 2.25 6.59 12.90", "H 6.25 7.62 11.22"], "others": ["H 7.19 5.63 11.92", "H 4.42 3.17 11.84", "O 5.37 3.21 11.74", "O 7.76 6.35 11.64", "Si 1.93 7.26 11.51", "O 0.40 7.75 11.49", "O 5.30 7.71 11.30", "O 2.88 8.53 11.26", "O 4.75 10.35 10.92", "O 7.71 2.58 10.87", "O 5.74 0.72 10.75", "O 9.97 7.28 10.74", "Si 6.12 2.28 10.65", "Si 4.34 8.81 10.63", "O 9.48 4.55 10.61", "Si 8.91 6.08 10.53", "O 2.15 6.14 10.35", "Si 11.41 7.79 10.24", "Si 8.87 3.22 9.91", "Si 4.95 11.55 9.86", "O 11.40 9.34 9.70", "O 10.01 2.14 9.56", "O 11.91 6.65 9.17", "O 3.56 11.97 9.14", "O 5.77 2.69 9.10", "O 10.95 12.03 9.07", "O 8.31 6.15 9.04", "O 4.24 8.70 9.00", "Si 1.33 5.98 8.95", "O 1.16 11.06 8.75", "Si 11.65 10.61 8.72", "O 5.92 11.06 8.66", "O 1.38 4.41 8.55", "O 8.17 3.53 8.46", "O 6.70 8.06 8.42", "O 2.15 1.76 8.36", "Si 10.74 1.38 8.34", "Si 2.43 0.14 8.26"]}, "run_times": ["r²SCAN+rVV10 relaxation of the starting surface in our DFT code, with other functionals' single points, 2 runs (95 atoms): 413 to 640 s each on 16 vCPUs (AMD EPYC, Intel Xeon).", "r²SCAN+rVV10 relaxations of a gas in our DFT code, with other functionals' single points, 2 runs (2 to 3 atoms): 800 to 1,851 s each on 8 vCPUs (AMD EPYC).", "relaxations with the treatment undone, on the learned potential PET-MAD-S (1.6): 29 s on 16 vCPUs (AMD EPYC 9755).", "HSE06 single points in our DFT code, from r²SCAN+rVV10's states (95 atoms): 1,541 s on 32 vCPUs (AMD EPYC 9755).", "basin hopping on the learned potentials PET-MAD-XS and PET-MAD-S (1.6), 4 runs (97 atoms): 1,066 to 1,675 s each on 16 vCPUs (AMD EPYC).", "r²SCAN+rVV10 relaxations of a coverage's candidates in our DFT code, with other functionals' single points, 2 runs (97 atoms): 1,324 to 3,157 s each on 16 vCPUs (Intel Xeon).", "relaxations with a learned potential, and not DFT, 2 runs (97 atoms): 2 s each on one shared H100.", "r²SCAN+rVV10 relaxations of the surfaces that products leave behind, in our DFT code, with other functionals' single points (94 atoms): 653 s on 16 vCPUs (AMD EPYC).", "HSE06 single points in our DFT code, from r²SCAN+rVV10's states (97 atoms): 47 s on one H100."]}